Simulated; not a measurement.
{"formula": "MgPtCuAu", "space_group": "Pmmm", "property": "relaxed structure and formation energy", "method": {"name": "r²SCAN", "program": "dft", "known_error": "On alloys and other crystals with few anions or none in our tests, it missed measured formation enthalpies by 0.05 eV per atom and volumes by 1.5% on average. Its competing phases and elements may have used one too. Put on one zero, their energies agreed within 0.13 meV per atom in nine of ten, but about one magnetic run in fifty ended in another state."}, "notes": ["A learned potential took the relaxation's first steps, and DFT finished it. No distortion of lower symmetry was looked for, except any that an order of spins or orbitals brings, so the crystal may be unstable against one.", "The values with spin–orbit coupling rest on a further run, with no atom moved. All the others leave it out.", "The hull is built from a list of measured and predicted phases of these elements, in the same method. Most of those were relaxed by a learned potential and then loosely by DFT, which in a few left the potential's cell as it was.", "In our tests the cohesive energies of 22 transition metals missed by 0.4 eV per atom on average, and a compound carries its elements' errors in proportion.", "The states at the Fermi level are averaged over about 0.1 eV.", "The formation energy is relative to hcp Mg, fcc Pt, fcc Cu and fcc Au.", "Our list of phases has no other structure of this formula, so none was compared."], "values": {"formation_energy_eV_per_atom": -0.494, "energy_above_hull_meV_per_atom": 2, "cohesive_energy_eV_per_atom": 4.17, "band_gap_eV": 0.0, "states_at_fermi_level_per_eV_per_atom": 0.19, "unenhanced_sommerfeld_coefficient_mJ_per_K2_per_mol_of_atoms": 0.44, "density_g_per_cm3": 13.37, "volume_Å3_per_atom": 14.9, "magnetic_order": "none", "formation_energy_with_spin_orbit_eV_per_atom": -0.488, "band_gap_with_spin_orbit_eV": 0.0, "states_at_fermi_level_with_spin_orbit_per_eV_per_atom": 0.19, "dimensions_of_bonding": 3, "is_polar": false, "nearest_neighbours_Å": {"Cu–Au": 2.72, "Mg–Pt": 2.72}, "neighbours": {"Mg": "4 Pt at 2.72 Å, 4 Au at 2.74 Å and 4 Cu at 2.83 Å [cuboctahedron]", "Pt": "4 Mg at 2.72 Å, 4 Cu at 2.74 Å and 4 Au at 2.83 Å [cuboctahedron]", "Cu": "4 Au at 2.72 Å, 4 Pt at 2.74 Å and 4 Mg at 2.83 Å [cuboctahedron]", "Au": "4 Cu at 2.72 Å, 4 Mg at 2.74 Å and 4 Pt at 2.83 Å [cuboctahedron]"}, "shortest_distances_of_other_pairs_Å": {"Mg–Mg": 3.72, "Pt–Pt": 3.72, "Cu–Cu": 3.72, "Au–Au": 3.72}, "lowest_mixture_of_other_formulas": [{"formula": "MgPt", "space_group": "P4/mmm", "share_of_atoms": 0.333, "formation_energy_eV_per_atom": -0.912, "structure_is_by_analogy": true}, {"formula": "PtCu6Au", "space_group": "P4/mmm", "share_of_atoms": 0.333, "formation_energy_eV_per_atom": -0.112, "structure_is_from": "Alexandria"}, {"formula": "MgAu3", "space_group": "Cmcm", "share_of_atoms": 0.167, "formation_energy_eV_per_atom": -0.408, "structure_is_from": "the Materials Project"}, {"formula": "MgPtAu2", "space_group": "P4/mmm", "share_of_atoms": 0.167, "formation_energy_eV_per_atom": -0.52, "structure_is_from": "Alexandria"}], "energy_above_that_mixture_meV_per_atom": 2}, "structure": {"cell": {"a": 3.724, "b": 3.975, "c": 4.025}, "sites": [["Mg", "1a", 0, 0, 0], ["Pt", "1f", 0.5, 0.5, 0], ["Cu", "1g", 0, 0.5, 0.5], ["Au", "1d", 0.5, 0, 0.5]], "relaxed_in": "r²SCAN", "before_relaxation": {"source": "a calculated one from the Alexandria database", "space_group": "Pmmm", "cell": {"a": 3.79, "b": 4.009, "c": 4.056}, "sites": [["Mg", "1a", 0, 0, 0], ["Pt", "1f", 0.5, 0.5, 0], ["Cu", "1g", 0, 0.5, 0.5], ["Au", "1d", 0.5, 0, 0.5]]}}, "notes_on_the_results": {"notes": ["No lower state came from starting with parallel spins.", "Its electrons could fill whole bands, but these overlap the next by at least 1.98 eV."]}, "run_times": {"relaxation_and_ground_state": ["The learned potential PET-MAD, first guess at the structure, which DFT may not use (4 atoms): 14 s on 4 vCPUs (AMD EPYC).", "r²SCAN single point, 4 runs (4 atoms): from 5 s (150 k-points, spin-polarised) to 8 s (560 k-points, spin-polarised, light settings) on 4 vCPUs (AMD EPYC), summing to 26 s.", "r²SCAN relaxation (4 atoms, 640 k-points, 5 steps): 13 s on 4 vCPUs (AMD EPYC).", "r²SCAN relaxation (4 atoms, 3,432 k-points, 6 steps): 23 s on 16 vCPUs (AMD EPYC).", "r²SCAN single point with band energies (4 atoms, 686 k-points, bands at 564 k-points): 10 s on 4 vCPUs (AMD EPYC).", "r²SCAN single point with density of states (4 atoms, 2,304 k-points): 15 s on 4 vCPUs (AMD EPYC).", "r²SCAN+SOC single point with density of states (4 atoms, 2,304 k-points): 23 s on 16 vCPUs (AMD EPYC).", "Together these used 17 vCPU-minutes."]}}